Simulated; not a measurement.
{"formula": "ZrBr2", "space_group": "R3m", "property": "effective masses", "method": {"name": "r²SCAN+rVV10 without spin–orbit coupling or phonons, as the bare bands' conductivity masses, averaged over each edge's carriers at 300 K", "program": "The DFT code and BoltzTraP2 26.3.1", "known_error": "In our tests against HSE06 with spin–orbit coupling, r²SCAN's mean masses were 8% off for the electrons of 12 semiconductors and 13% off for the holes of nine, which were mostly too light."}, "notes": ["A carrier's mass is the harmonic mean over directions.", "The distance to the next band is the least at one k-point, among the states within 0.1 eV of the edge.", "Values are capped at 50 mₑ. A heavier mass is only rough, and the interpolation's noise can make it far too light.", "Coordinates of k are in the reciprocal axes of the conventional cell."], "caution": "The crystal's structure or ground state is in some doubt; see the notes after the results.", "structure": {"cell": {"a": 3.537, "c": 20.646}, "sites": [["Zr", "3a", 0, 0, 0], ["Br", "3a", 0, 0, 0.2448], ["Br", "3a", 0, 0, 0.4219]], "relaxed_in": "r²SCAN+rVV10", "starting_structure": "a calculated one from the Alexandria database"}, "values": {"electron_mass_mₑ": 0.69, "electron_masses_by_direction_mₑ": {"in the ab plane": 0.71, "along c": 0.65}, "electron_density_of_states_mass_mₑ": 2.2, "effective_density_of_conduction_states_at_300_K_per_cm3": 8.3e+19, "conduction_bottom_at": "near k = (0.14, 0.14, 0)", "distance_to_the_next_conduction_band_eV": 0.71, "hole_mass_mₑ": 0.68, "hole_masses_by_direction_mₑ": {"in the ab plane": 0.45, "along c": "over 50"}, "hole_density_of_states_mass_mₑ": 3.1, "effective_density_of_valence_states_at_300_K_per_cm3": 1.4e+20, "valence_top_at": "near k = (0.34, 0.34, 0)", "distance_to_the_next_valence_band_eV": "over 3"}, "ground_state": {"method": "r²SCAN+rVV10", "program": "dft", "energy_above_hull_meV_per_atom": 0, "magnetic_order": "none"}, "notes_on_the_results": {"notes": ["Holes, whose edge lies at a point near k = (0.34, 0.34, 0): 0.45 mₑ in the ab plane and 73 along c, with a harmonic mean of 0.68. Their density-of-states mass, with all bands and valleys, is 3.11 mₑ. At the edge's own wavevector, the next band lies 4.88 eV lower. Among the states within 0.1 eV of the edge, that vertical distance falls to about 4.73 eV.", "The remaining notes are on the crystal's structure and ground state.", "At its size, the gap in r²SCAN+rVV10 is typically 20 to 40% too narrow, by our tests, and can be under half the real one."]}, "run_times": {"this_property": ["r²SCAN+rVV10 single point with band energies, 7 runs (3 atoms, 432 k-points): from 6 s (bands at 2 k-points) to 13 s (bands at 320 k-points) on 4 vCPUs (Intel Xeon), summing to 69 s.", "BoltzTraP2, band interpolation and Boltzmann transport (3 atoms, 3 bands, 672 irreducible k-points): 43 s on 4 vCPUs (AMD EPYC).", "Together these used 7.5 vCPU-minutes."]}}